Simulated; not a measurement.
{"formula": "Co7Ga", "space_group": "Fm-3m", "property": "orbital make-up of the electronic states", "method": {"name": "r²SCAN, with Löwdin's projections of the states", "program": "our DFT code", "known_error": "In our tests on 61 crystals, our DFT code and VASP agreed within 0.05 eV on a centre and 1 point on a share nine times in ten, but another choice of orbitals often changes a share by 10 to 60% of itself, and typically moves a centre by 0.1 eV, or by 0.3 for an early metal's d and 0.7 for a metal's p."}, "notes": ["Our DFT code projects the states on free atoms' orbitals, made orthogonal by Löwdin's method, and our own script averages over energy, so counts and shares are approximate.", "A shell's centre is the mean energy of the middle 80% of its filled states, over all its element's atoms, and its marks are the means around their 10% and 90% points. Its count includes its share of the bonds, so a formally empty shell has one too.", "Energies are from the Fermi level, and states are counted down to −12 eV, or −17 for Ga 4s and Ga 4p. A shell may have gaps between its marks, so its centre is a mean and needn't be a level. Weight in a distant band can pull a mark far out, and the centre too.", "Densities of states are of both spins, and are converged to about 5%, except beside narrow peaks and in dips. Those at the Fermi level are averaged over about 0.1 eV, so beside a steep edge they take in its tail.", "The rest of the states lies in shells that aren't named, such as most elements' outer s, or in no orbital, as between the atoms. Most metals' empty p shells aren't projected on, so their neighbours' counts and shares take in part of that weight.", "The remaining notes are on the crystal's structure and ground state.", "r²SCAN puts the magnetic metals Cr, Fe and Co too low in energy beside many of their compounds, so one that has been made can seem unstable, most of all where that element is among its competing phases.", "r²SCAN can give a metal moments that are too large, or that the real one lacks, and can choose the wrong order."], "structure": {"cell": {"a": 7.099}, "sites": [["Co", "4a", 0, 0, 0], ["Co", "24d", 0, 0.25, 0.25], ["Ga", "4b", 0.5, 0.5, 0.5]], "relaxed_in": "r²SCAN", "starting_structure": "a guess, made by putting other elements into a known structure and scaling its cell"}, "values": {"filled_shells": {"Co 3d": {"electrons_per_atom": 7.8, "centre_eV": -2.7, "lower_mark_eV": -4.7, "upper_mark_eV": -0.8}, "Ga 4s": {"electrons_per_atom": 1.3, "centre_eV": -8.1, "lower_mark_eV": -10.0, "upper_mark_eV": -2.9}, "Ga 4p": {"electrons_per_atom": 2.8, "centre_eV": -4.63, "lower_mark_eV": -7.0, "upper_mark_eV": -1.8}}, "states_at_the_fermi_level_per_eV_per_atom": 0.78, "mean_states_per_eV_per_atom_in_ranges_from_the_fermi_level": {"−1.5 to 0 eV": 1.1, "−0.3 to 0 eV": 0.84, "0 to 0.3 eV": 0.59, "0 to 1.5 eV": 0.95}, "shares_at_the_fermi_level_percent": {"Co 3d": 90, "Ga 4p": 3, "the rest": 6}, "states_at_the_fermi_level_per_eV_per_atom_of_its_element": {"Co 3d": 0.8, "Ga 4s": 0.024, "Ga 4p": 0.19}}, "ground_state": {"method": "r²SCAN", "program": "our DFT code", "energy_above_hull_meV_per_atom": 50, "magnetic_order": "ferromagnetic"}, "notes_on_the_results": {"notes": ["Within 1.5 eV of the Fermi level the density of states, per eV and atom and averaged over about 0.1 eV, is highest (1.80) at the lower end of that range. Within 1.5 eV of the Fermi level it is lowest (0.47) at +0.25 eV."]}, "run_times": {"this_property": ["Our DFT code, r²SCAN single point with density of states (8 atoms, 9×9×9 k-mesh, 16×16×16 k-mesh for the density of states, spin-polarised): 12 s on 16 vCPUs (AMD EPYC)."]}}